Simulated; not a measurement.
{"formula": "Ti", "space_group": "P6_3/mmc", "property": "electron–phonon coupling and superconductivity", "method": {"name": "Harmonic phonons and their coupling to the electrons by linear response in r²SCAN, without spin–orbit coupling, and then the isotropic Eliashberg equations, with an assumed μ* of 0.13, the conventional value (arXiv:cond-mat/9604124), which we take at the phonons' root mean square energy", "program": "dft", "known_error": "In our tests on 39 superconductors it gave 0.3 to 5.5 times the measured transition temperature, and typically 1.3 times, on 20 its λ was typically 1.5 times the value inferred from experiment, and a few metals that hardly superconduct, or don't, got transitions of up to 12 K."}, "notes": ["The mesh of phonons stands for a supercell 12 Å wide. The electrons' smearing of 0.4 eV, with which the phonons were calculated, can hide a weak charge-density wave.", "Our own script gets the gap at 0 K, which is Δ and not 2Δ, from the isotropic transition by Mitrović's fit, the coherence length from that gap, and the penetration depth from λ and the plasma energy, as means over directions for a crystal without defects.", "The remaining notes are on the crystal's structure and ground state.", "A real form can lie above another if it is made at high pressure or temperature. DFT can also misrank two forms, as r²SCAN puts rutile above anatase, and hcp Co above bcc."], "caution": "The crystal's structure or ground state is in some doubt; see the notes after the results.", "structure": {"cell": {"a": 2.936, "c": 4.638}, "sites": [["Ti", "2c", "1/3", "2/3", 0.25]], "relaxed_in": "r²SCAN", "starting_structure": "a measured one from the Crystallography Open Database"}, "values": {"electron_phonon_coupling_lambda": 0.56, "three_lowest_branches_share_of_lambda_percent": 68, "most_strongly_coupled_share_of_the_zone_that_gives_half_of_lambda_percent": 25, "superconducting_temperature_K": 2.1, "superconducting_temperature_at_other_mu_star_K": {"0.10": 3.3, "0.16": 1.3}, "superconducting_temperature_anisotropic_K": 2.4, "superconducting_temperature_by_mcmillans_formula_K": 2.4, "superconducting_temperature_by_allen_and_dynes_formula_K": 2.5, "superconducting_gap_meV": 0.33, "gap_spread_percent": 62, "london_penetration_depth_nm": 63, "coherence_length_nm": 150, "sommerfeld_coefficient_with_phonon_enhancement_mJ_per_K2_per_mol_of_formula_units": 2.9, "states_of_both_spins_at_fermi_level_per_eV_per_atom": 0.78, "plasma_energy_eV": 3.9, "root_mean_square_fermi_speed_1e6_m_per_s": 0.36, "coupling_weighted_logarithmic_mean_phonon_energy_meV": 17, "coupling_weighted_root_mean_square_phonon_energy_meV": 20, "lambda_times_mean_square_phonon_energy_meV2": 230, "phonon_energy_below_which_half_of_lambda_lies_meV": 17, "highest_phonon_energy_meV": 37}, "measured": ["The measured resistivity is 42 μΩ cm, at 293 K (quoted by Wikipedia).", "The measured superconducting critical temperature is 0.39 K (quoted by Chamorro et al., 2021).", "The measured Sommerfeld coefficient is 3.36 mJ/K² per mole of formula units, from the low-temperature heat capacity (quoted by Khuntia et al., arXiv:1809.08096, 2018).", "A measured resistivity includes scattering by defects, and in a magnet by spins.", "A measured coefficient includes the enhancement of the electrons' mass by phonons and by spin fluctuations.", "Measured: Sommerfeld coefficient 3.4 mJ/(K²·mol of atoms) (low-temperature calorimetry).", "Measured: Sommerfeld coefficient 3.5 mJ/(K²·mol of atoms) (hex).", "Measured: Sommerfeld coefficient 3.35 mJ/(K²·mol of atoms) (hcp, specific heat).", "Measured: electron–phonon coupling constant 0.38 (hcp).", "Measured: electron–phonon coupling constant 0.38 (empirical, from tunnelling, Tc and specific heat).", "Measured: plasma energy 2.52 eV (Drude fit by eye to infrared optical constants).", "Measured: superconducting temperature 0.4 K (bulk).", "Measured: superconducting temperature 0.39 K (bulk)."], "ground_state": {"method": "r²SCAN", "program": "dft", "energy_above_hull_meV_per_atom": 22, "magnetic_order": "none"}, "notes_on_the_results": {"notes": ["The anisotropic transition temperature is from equations that let the gap vary over the Fermi surface, and follow the density of states away from the Fermi level. At a quarter of that temperature, the middle 90% of the states at the Fermi level have gaps of 0.24 to 0.46 meV, a spread of 62% of their mean.", "With an eighth of the points on the mesh for the Fermi surface, λ comes out within 1%, and the transition within 0.1 K. The full mesh's density of states is within 3% of the converged one. The phonons' own mesh wasn't refined. The phonons were calculated directly at only some of the wavevectors that would double the primitive cell, so an instability there could be missed. They are only interpolated at q = (0, 0, 0.5) and q = (0.5, 0, 0.5) in the reciprocal axes of the cell that is given.", "The remaining notes are on the crystal's structure and ground state.", "The crystal lies 22 meV per atom above another structure of this formula, one from the Materials Project in space group P6/mmm."]}, "run_times": {"this_property": ["r²SCAN single point (2 atoms, 320 k-points): 1 s on 4 vCPUs (AMD EPYC).", "r²SCAN relaxation, 2 runs (2 atoms): 5 s (3,179 k-points, 4 steps) and 6 s (7,406 k-points, 2 steps) on 4 vCPUs (AMD EPYC).", "r²SCAN DFPT electron–phonon coupling with its ground state, Boltzmann resistivity and Eliashberg equations (2 atoms, 1,296 k-points, 48-point q-mesh, 48,000-point fine k- and q-mesh): 14 min on 16 vCPUs (AMD EPYC).", "Together these used 3.6 vCPU-hours."]}}